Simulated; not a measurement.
{"material": "amorphous Ga₂₁Se₇₉", "family": "infrared chalcogenide glasses", "design": {"base": "Se", "second": "Ga", "second_percent": 21, "third": null, "third_percent": 0, "fourth": null, "fourth_percent": 0}, "nominal_atomic_percent": {"Ga": 21.0, "Se": 79.0}, "method": "One cell of this glass. A learned potential (a NEP) made a melt of about 100 atoms at 1400 K. The DFT code then cooled it on r²SCAN+rVV10's own forces, from 1200 to 300 K at 14 K/ps under 0.3 GPa, at Γ, with large-core PAW datasets, a cutoff of 300 eV, a smearing of 0.15 eV, steps of 10 fs and a loose convergence of the electrons. It then relaxed the atoms and the volume at 0 K, with its usual datasets. One cell's values scatter about the glass's. The load was chosen to bring six trial glasses near their measured densities when a learned potential cooled them. So fast a quench leaves more disorder than a real glass has, and the composition may really crystallise or unmix. The DFT code calculated the cells in r²SCAN+rVV10 at Γ, without spin. A cell counts as relaxed if no force is over 0.15 eV/Å. A learned potential proposes how the ions follow a strain or a field, and directions in which it slides are pinned. That can leave one cell's modulus a fifth too high. The moduli are Voigt's averages, an upper bound. Neighbours are counted within 0.4 Å of the sum of their covalent radii but not across four-membered rings, and their means are over the atoms. The mean bond length averages each kind of bond's median. The formation energy is from the elements' crystals, in the same build and at the same cutoff but on their own k-meshes, with no correction. The electrons' responses are plain r²SCAN's. ε∞ and the Born charges are by perturbation theory, on a shifted 2×2×2 mesh. The spectrum is the DFT code's, of independent electrons on a 2×2×2 mesh, with the empty bands raised by HSE06's shift. Tauc's line is fitted where α is 100,000 to 400,000 per cm. The index is at 1550 nm, from that spectrum alone. The index leaves out the defects' absorption, below the Tauc gap or under 0.25 eV in r²SCAN. From that cut up to the foot of the range of Tauc's fit, or to 0.2 eV above the cut if that is higher, ε₂ is capped by a curve of Tauc's form, (1 − cut/E)², which is scaled to meet the spectrum there, so that ε₂ falls to zero with no step. That shape is a choice. The cut, and the share of ε₂ that the cap keeps, are the whole glass's. A nearly gapless cell's index can be a fifth from the others'. The gap between a cell's HSE06 levels is left out where its gap at Γ in r²SCAN+rVV10 is under 0.25 eV, as such a cell may have a lower state with spin.", "check_against_measurements": "None of these values has been checked against measurements.", "atoms_in_the_cell": {"Ga": 22, "Se": 82}, "density_g_per_cm3": 4.206, "youngs_modulus_gpa": null, "mean_coordination": 2.635, "mean_bond_length_angstrom": 2.401, "formation_energy_ev_per_atom": -0.243, "refractive_index": 2.517, "tauc_gap_ev": 1.501, "bulk_modulus_gpa": null, "shear_modulus_gpa": null, "hse06_gap_between_levels_at_gamma_ev": null, "failures": ["It gave no response to a field. Its gap in r²SCAN is under 0.25 eV, at Γ or on a 2×2×2 mesh, which is too narrow for a response to a field."], "structure_relaxed_by_dft": {"cubic_cell_side_angstrom": 14.678, "positions_angstrom": {"Ga": [[13.453, 7.279, 13.759], [6.505, 1.328, 4.116], [12.363, 6.224, 5.708], [1.151, 12.69, 14.293], [3.614, 6.015, 9.846], [8.029, 12.217, 6.073], [12.416, 7.28, 2.74], [5.262, 11.815, 3.38], [0.253, 9.277, 0.67], [1.915, 0.815, 7.594], [11.051, 4.555, 11.711], [2.791, 9.387, 5.442], [5.219, 3.046, 8.417], [13.296, 14.255, 6.51], [0.399, 7.667, 7.896], [0.419, 8.007, 4.121], [4.151, 13.433, 6.076], [2.291, 2.928, 11.032], [9.762, 0.187, 5.104], [3.64, 9.864, 13.919], [7.595, 3.683, 13.514], [9.715, 6.724, 14.665]], "Se": [[10.453, 2.52, 14.662], [6.588, 1.644, 9.836], [10.738, 4.499, 5.307], [6.243, 13.624, 4.832], [2.324, 10.218, 9.291], [5.095, 5.993, 14.662], [5.81, 9.579, 0.247], [2.57, 6.503, 7.558], [4.17, 8.201, 10.91], [5.609, 4.032, 12.134], [8.956, 0.785, 7.355], [14.073, 5.851, 3.923], [6.483, 7.911, 11.307], [9.338, 8.897, 13.813], [4.221, 8.163, 7.078], [8.073, 13.433, 8.138], [11.002, 11.21, 1.709], [3.982, 11.655, 12.303], [8.531, 1.536, 13.711], [11.992, 6.079, 0.67], [12.79, 6.397, 11.546], [14.328, 12.777, 4.891], [3.18, 11.642, 4.702], [6.909, 10.109, 6.038], [2.684, 8.003, 3.526], [9.129, 9.946, 1.25], [2.842, 2.797, 8.637], [0.774, 12.39, 11.941], [2.723, 7.766, 13.091], [7.419, 9.303, 9.664], [4.746, 13.007, 8.337], [11.434, 2.733, 6.646], [12.371, 13.444, 9.996], [10.057, 7.559, 7.695], [14.325, 1.121, 7.98], [10.882, 7.734, 4.467], [1.846, 5.217, 11.207], [7.423, 6.172, 5.36], [0.554, 1.428, 13.766], [0.423, 14.029, 3.076], [12.058, 1.103, 4.993], [13.46, 5.98, 7.801], [9.001, 5.494, 12.678], [12.061, 12.603, 7.831], [7.298, 12.764, 11.259], [6.026, 0.042, 1.121], [11.975, 2.69, 12.878], [6.892, 4.569, 1.086], [8.492, 6.023, 1.936], [0.637, 8.797, 10.006], [2.092, 10.817, 0.92], [5.256, 6.714, 5.171], [0.972, 6.996, 0.206], [11.546, 9.043, 9.047], [10.362, 4.16, 9.449], [5.681, 5.317, 8.903], [5.205, 7.71, 1.515], [13.667, 9.396, 2.726], [7.716, 3.934, 6.245], [11.237, 8.282, 11.134], [13.915, 12.886, 1.269], [5.606, 2.926, 5.911], [2.905, 0.661, 5.48], [13.24, 11.717, 11.332], [4.949, 1.709, 2.363], [9.925, 12.539, 4.765], [8.67, 10.898, 10.806], [8.738, 1.655, 3.522], [5.0, 0.505, 10.994], [0.583, 1.332, 11.407], [4.571, 12.897, 1.369], [6.079, 12.319, 13.216], [9.082, 6.141, 9.171], [13.284, 9.627, 13.692], [2.313, 0.079, 14.579], [0.417, 9.376, 6.18], [6.756, 10.002, 3.67], [2.598, 13.629, 9.19], [4.185, 2.289, 12.663], [1.159, 12.014, 8.193], [12.332, 14.098, 0.008], [10.465, 13.491, 1.315]]}}, "notes_on_the_results": {"why_null": "Values of hse06_gap_between_levels_at_gamma_ev that aren't known to be sound are left out. Values of youngs_modulus_gpa, bulk_modulus_gpa and shear_modulus_gpa that aren't known to be sound are left out."}, "run_times": ["melt and quench on a learned NEP in LAMMPS, and an anneal on PET-MAD-S 1.6, of which only 4 hot melts are used here, 6 runs (97 to 104 atoms): 869 to 1,240 s each on 4 vCPUs (AMD EPYC, Intel Xeon).", "r²SCAN+rVV10 dynamics in the DFT code, for one of a quench's four stages, 16 runs (97 to 104 atoms): 179 to 266 s each on one H100.", "r²SCAN+rVV10 relaxation, 4 runs (97 to 104 atoms): 331 to 639 s each on 8 vCPUs (Intel Xeon).", "r²SCAN optical spectrum and HSE06 levels in the DFT code, 4 runs (97 to 104 atoms): 107 to 190 s each on 16 vCPUs (AMD EPYC).", "r²SCAN+rVV10 elastic constants in the DFT code, with the ions' moves proposed by the learned potential PET-MAD-S 1.6, 4 runs (97 to 104 atoms): 244 to 306 s each on 16 vCPUs (AMD EPYC, Intel Xeon).", "r²SCAN response to a field in the DFT code (97 atoms): 18 s on one H100.", "r²SCAN+rVV10 force constants in the DFT code, along moves proposed by the learned potential PET-MAD-S 1.6 (97 atoms): 214 s on 16 vCPUs (AMD EPYC)."]}